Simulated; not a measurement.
{"formula": "LuCl3", "space_group": "R-3", "property": "band gap", "method": {"name": "HSE06, without phonons or spin–orbit coupling, but for the values that name the coupling", "program": "dft"}, "notes": ["Coordinates of k are in the reciprocal axes of the conventional cell."], "structure": {"cell": {"a": 6.627, "c": 17.733}, "sites": [["Lu", "6c", 0, 0, 0.1666], ["Cl", "18f", -0.0004, 0.3563, 0.5819]], "relaxed_in": "r²SCAN+rVV10", "starting_structure": "a calculated one from the Alexandria database"}, "values": {"band_gap_eV": 6.3, "gap_type": "indirect", "valence_top_at": "Γ", "conduction_bottom_at": "zone-boundary point k = (0, 0.5, 1)", "least_direct_gap_eV": 6.58, "least_direct_gap_at": "zone-boundary point k = (0, 0.5, 1)", "band_gap_with_spin_orbit_eV": 6.26}, "ground_state": {"method": "r²SCAN+rVV10", "program": "dft", "energy_above_hull_meV_per_atom": 0, "band_gap_eV": 5.32, "magnetic_order": "none"}, "notes_on_the_results": {"notes": ["The gap with spin–orbit coupling is HSE06's, less the 0.04 eV that the coupling takes from the gap in r²SCAN on this structure."], "on_the_method": {"known_error": "In our tests on 19 halides to which it gave over 6 eV, HSE06 was 2 eV narrower than the measured gap on average."}}, "run_times": {"this_property": ["HSE06 single point with band energies (8 atoms, 3×3×3 k-mesh, bands at 3 k-points): 15 s on 16 vCPUs (Intel Xeon).", "r²SCAN single point, 2 runs (8 atoms): 7 s (50 k-points) and 13 s (6×6×6 k-mesh) on 4 vCPUs (Intel Xeon).", "r²SCAN single point with band energies, 2 runs (8 atoms, 50 k-points): 9 s (bands at 11 k-points) and 16 s (bands at 68 k-points) on 4 vCPUs (Intel Xeon).", "r²SCAN+SOC single point with band energies (8 atoms, 50 k-points, with a search for the band edges over many further k-points): 27 s on 16 vCPUs (Intel Xeon).", "Together these used 14 vCPU-minutes.", "Of these, the runs added for a study of the band edges with spin–orbit coupling (methods run: r²SCAN, r²SCAN+SOC) used 10 vCPU-minutes.", "A calculation may also rest on runs that weren't added for it."]}}